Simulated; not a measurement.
{"formula": "Cs2ZnSiO4", "space_group": "Cmc2_1", "property": "refractive index and optical absorption", "method": {"name": "r²SCAN by independent particles, moved to HSE06's gap, without excitons, local fields, phonons or spin–orbit coupling", "program": "dft", "known_error": "In our tests on 54 crystals with direct gaps over 1.2 eV, it missed the refractive index measured below the gap by 3% on average, while Abbe numbers were about a quarter too high, and absorption near the edge was often only half the measured."}, "notes": ["The remaining notes are on the crystal's structure and ground state.", "The gap in r²SCAN is typically 20 to 30% too narrow, by our tests."], "values": {"refractive_index_at_long_wavelengths": 1.69, "electronic_permittivity": 2.84, "refractive_index_at_589_nm": 1.71, "refractive_index_at_589_nm_by_polarisation": {"along a": 1.71, "along b": 1.7, "along c": 1.71}, "birefringence_at_long_wavelengths": 0.008, "birefringence_at_589_nm": 0.008, "abbe_number": 54, "onset_of_direct_absorption_at_1_per_μm_eV": 5.77, "onset_above_band_gap_eV": 0.59, "onset_of_direct_absorption_at_10_per_μm_eV": 6.64, "direct_absorption_at_589_nm_per_μm": 0, "efficiency_of_an_ideal_solar_cell_0.5_μm_thick_by_direct_absorption_percent": 0.0}, "structure": {"cell": {"a": 5.831, "b": 12.522, "c": 8.102}, "sites": [["Cs", "4a", 0, 0.0745, 0], ["Cs", "4a", 0, 0.408, 0.1435], ["Zn", "4a", 0, 0.208, 0.4181], ["Si", "4a", 0, 0.3008, 0.7059], ["O", "4a", 0, 0.1718, 0.6634], ["O", "4a", 0, 0.3552, 0.5197], ["O", "8b", 0.2277, 0.339, 0.8077]], "relaxed_in": "r²SCAN", "starting_structure": "a guess, made by putting other elements into another crystal's structure, and relaxing or resizing it with learned potentials"}, "ground_state": {"method": "r²SCAN", "program": "dft", "energy_above_hull_meV_per_atom": 0, "magnetic_order": "none"}, "notes_on_the_results": {"notes": ["Every transition is moved up by 1.07 eV, which makes the least direct gap 5.24 eV, as in HSE06. The band gap in HSE06 is 5.18 eV, and without phonons nothing is absorbed between the two.", "The transition across r²SCAN's least direct gap, at Γ, is forbidden or nearly so: its Kane energy 2|p|²/m is under 0.01 eV. The first transition at that point whose mean Kane energy is 1 eV or more lies 0.62 eV higher.", "Direct absorption that is under 1 per μm, but can still matter in a thick piece, begins at the least direct gap of 5.24 eV.", "Some polarisation reaches 1 per μm at 5.62 eV, and at 5.96 eV all of them do, a spread of 0.34 eV. By axis, it is first reached at 5.62 eV along a, 5.88 eV along b and 5.96 eV along c.", "Up to 12 eV, the mean ε₂, smoothed by 0.1 eV, has peaks of 2.1 at 8.7 eV, 2.1 at 9.6 eV, 2.2 at 11.0 eV and 2.2 at 11.6 eV.", "The onsets share the error of HSE06's gap. In our tests on crystals other than halides to which it gave 4 to 6 eV, HSE06 missed 14 measured band gaps by 0.4 eV on average, nearly always too narrow, and 28 edges of absorption by as much, either way."]}, "run_times": {"this_property": ["HSE06 single point (16 atoms, 32 k-points): 38 s on 16 vCPUs (Intel Xeon).", "r²SCAN single point with independent-particle optics (16 atoms, 72 k-points, 36-point k-mesh for the optics, 117 bands, k·p interpolation between the k-points): 43 s on 4 vCPUs (AMD EPYC).", "r²SCAN single point with independent-particle optics (16 atoms, 72 k-points, 1 k-point for the optics, 32 empty bands): 26 s on 4 vCPUs (AMD EPYC).", "Together these used 15 vCPU-minutes."]}}